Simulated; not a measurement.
{"formula": "Li3BiMnO6", "space_group": "C2", "property": "magnetic ordering temperature, exchange couplings and magnons", "method": {"name": "r²SCAN+U (U = 1.7 eV on Mn) fit to collinear orders' energies, with a classical Monte Carlo", "program": "The DFT code and UppASD 6.0.2", "known_error": "On oxides and fluorides with a U it was mostly too low, and came within a quarter of the measured ordering temperature for 7 of 9 in our first test but only 1 of 11 in a second, where it gave 0.1 to 2 times the measured one, and it was far too high for a ferromagnetic iodide."}, "notes": ["These values belong to the calculated collinear order, which may well not be the real one, and another order would have others.", "The couplings are from the energies of collinear orders, with the relaxed crystal held. 10 runs were made, in cells of up to 22 atoms. The k-meshes have 40 to 50 points.", "They are fitted to E = −Σ J e·e over pairs of unit vectors, so a positive J favours parallel spins. There are 5 couplings, out to 6.9 Å, which take in those of longer bonds. They have as many terms as there are energies, so nothing tests the fit.", "The model leaves out anisotropy, which can hold a collinear order against a small gain.", "The Curie–Weiss temperature is much rougher than an ordering temperature, and can have the wrong sign where couplings compete.", "A coupling's neighbours are the number of such pairs that an atom of its first site has, on average.", "With the same couplings, quantum spins S would have mean-field and Curie–Weiss temperatures (S + 1)/S times as large as these classical ones.", "With a U the couplings and magnons may still be too strong. Classical spins order too low, which can hide that in the temperature.", "The values leave out spin–orbit coupling.", "The remaining notes are on the crystal's structure and ground state.", "In our tests on oxides, the gap in r²SCAN with a U missed measured ones by 0.5 eV on average, and was about as often too wide as too narrow.", "r²SCAN+U can choose the wrong magnetic order, or give one to a crystal that really has none."], "caution": "Some of these results are doubtful; see the notes after them.", "structure": {"cell": {"a": 5.106, "b": 9.308, "c": 5.124, "beta": 103.92}, "sites": [["Li", "2a", 0, 0, 0], ["Li", "2a", 0, 0.3381, 0], ["Li", "2b", 0, 0.2228, 0.5], ["Bi", "2b", 0, 0.5559, 0.5], ["Mn", "2b", 0, 0.8799, 0.5], ["O", "4c", 0.2096, 1.0223, 0.7232], ["O", "4c", 0.2149, 0.7307, 0.7056], ["O", "4c", 0.2549, 0.8929, 0.2777]], "relaxed_in": "r²SCAN+U (U = 1.7 eV on Mn)", "starting_structure": "a calculated one from the Open Quantum Materials Database"}, "values": {"neel_temperature_K": null, "mean_field_temperature_K": null, "curie_weiss_temperature_K": -44, "model_keeps_the_order": false, "magnon_bandwidth_meV": null, "mean_spins_with_what_they_induce_μB": {"Mn": 3.0}, "chief_couplings": [{"pair": "Mn–Mn", "distance_Å": 5.11, "neighbours": 2, "spins": "opposed", "J_meV": -2.46}, {"pair": "Mn–Mn", "distance_Å": 5.12, "neighbours": 2, "spins": "parallel", "J_meV": 0.2}, {"pair": "Mn–Mn", "distance_Å": 5.31, "neighbours": 4, "spins": "half opposed", "J_meV": -1.76}, {"pair": "Mn–Mn", "distance_Å": 6.3, "neighbours": 2, "spins": "opposed", "J_meV": -0.04}, {"pair": "Mn–Mn", "distance_Å": 6.94, "neighbours": 4, "spins": "half opposed", "J_meV": 0.04}]}, "ground_state": {"method": "r²SCAN+U", "program": "dft", "energy_above_hull_meV_per_atom": 66, "magnetic_order": "antiferromagnetic"}, "notes_on_the_results": {"notes": ["All of one atom's couplings add up to: Mn +5.41 meV. In such a sum each counts as positive where it favours this order. In the model, parallel spins lie 8.5 meV per spin above this order, with the structure held.", "Cooled in UppASD, the model ends in a spiral or canted state, 0.62 meV per spin below this order. That gain is 18.6% of the cooled state's energy. In that state the Mn–Mn pairs at 5.31 Å that are parallel in this order have a mean cosine of −0.35, and the Mn–Mn pairs at 5.31 Å that are opposed in this order have a mean cosine of −0.34.", "In a classical Monte Carlo (UppASD) the cooled state orders at 11 K, against 26 K in mean field. Since that state isn't the collinear order that was calculated, neither of its temperatures is given as a value."]}, "run_times": {"this_property": ["r²SCAN+U single point, 4 runs (22 atoms, spin-polarised): from 10 s (48 k-points) to 16 s (50 k-points) on 16 vCPUs (Intel Xeon), summing to 53 s.", "r²SCAN+U single point, 6 runs (22 atoms, 40 k-points, spin-polarised): 25 to 36 s each on 4 vCPUs (Intel Xeon), summing to 3.0 min.", "UppASD, classical Heisenberg Monte Carlo temperature scan with the model's ground state (2 spins and 14 couplings per cell, supercells of some thousands of spins): 70 s on 16 vCPUs (Intel Xeon).", "Together these used 45 vCPU-minutes."]}}